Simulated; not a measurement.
{"formula": "Pb2O3", "space_group": "Pnma", "property": "relaxed structure and formation energy", "method": {"name": "r²SCAN", "program": "dft", "known_error": "On oxides and halides in our tests, it missed measured formation enthalpies by 0.07 eV per atom and volumes by 1% on average. Its competing phases and elements may have used any of our builds. Put on one zero, their energies agreed within 0.13 meV per atom in nine of ten, but about one magnetic run in fifty ended in another state."}, "notes": ["The values with spin–orbit coupling rest on a further run, with no atom moved. All the others leave it out. In our tests on four compounds of Pb, formation energies lay 0.12 eV per atom below measured enthalpies on average without the coupling, and 0.03 below with it.", "The hull is built from a list of measured and predicted phases of these elements, in the same method. Most of those were relaxed by a learned potential and then loosely by DFT, which in a few left the potential's cell as it was.", "Without spin–orbit coupling, which lowers free atoms of Tl, Pb, Bi and Po, the cohesive energy is too high.", "A label such as Pb1 counts that element's sites, in the structure's order.", "The formation energy is relative to fcc Pb and O₂ molecules."], "caution": "Some of these results are doubtful; see the notes after them.", "values": {"formation_energy_eV_per_atom": -1.046, "energy_above_hull_meV_per_atom": 59, "cohesive_energy_eV_per_atom": 3.88, "band_gap_eV": 0.67, "gap_is_direct": false, "least_direct_gap_eV": 0.78, "density_g_per_cm3": 10.24, "volume_Å3_per_atom": 15.0, "magnetic_order": "none", "formation_energy_with_spin_orbit_eV_per_atom": -0.93, "band_gap_with_spin_orbit_eV": 0.66, "least_direct_gap_with_spin_orbit_eV": 0.76, "dimensions_of_bonding": 3, "is_polar": false, "nearest_neighbours_Å": {"Pb–O": 2.17}, "neighbours": {"Pb1": "6 O (2 at 2.17 and 4 at 2.20 Å) [PbO₆ octahedron]", "Pb2": "8 O at 2.43 to 2.98 Å [2 more O at 3.45 to 3.50 Å]", "O1": "4 Pb (2 at 2.20, 1 at 2.43 and 1 at 2.68 Å)", "O2": "5 Pb (2 at 2.17 to 2.20, 1 at 2.51 and 2 at 2.90 to 2.98 Å, the nearest two 149° apart)"}, "shortest_distances_of_other_pairs_Å": {"Pb–Pb": 3.5}, "lowest_mixture_of_other_formulas": [{"formula": "Pb3O4", "space_group": "P4_2/mbc", "share_of_atoms": 0.7, "formation_energy_eV_per_atom": -1.166, "structure_is_from": "the Materials Project"}, {"formula": "PbO2", "space_group": "P4_2/mnm", "share_of_atoms": 0.3, "formation_energy_eV_per_atom": -0.964, "structure_is_from": "the Materials Project"}], "energy_above_that_mixture_meV_per_atom": 59}, "measured": ["Measured on Pb2O3 (monoclinic, P21/c): density 10.05 g/cm³.", "Measured on Pb2O3 (P21/c): formation enthalpy -491.7 kJ/mol, or -1.019 eV/atom (298 K).", "Measured on Pb2O3 (P21/c): formation enthalpy -491.7 kJ/mol (298 K).", "Measured on Pb2O3 (P21/c): volume 15.28 Å³/atom (diffraction)."], "structure": {"cell": {"a": 6.019, "b": 8.48, "c": 5.877}, "sites": [["Pb", "4a", 0, 0, 0], ["Pb", "4c", 0.0369, 0.25, 0.4972], ["O", "4c", 0.4715, 0.25, 0.5945], ["O", "8d", 0.1974, 0.5427, 0.6909]], "relaxed_in": "r²SCAN", "before_relaxation": {"source": "a calculated one from the Open Quantum Materials Database", "space_group": "Pnma", "cell": {"a": 6.086, "b": 8.454, "c": 5.885}, "sites": [["Pb", "4a", 0, 0, 0], ["Pb", "4c", 0.0425, 0.25, 0.4912], ["O", "4c", 0.4663, 0.25, 0.6024], ["O", "8d", 0.1982, 0.5481, 0.691]]}}, "notes_on_the_results": {"notes": ["A learned potential took the relaxation's first steps, and DFT finished it. Its relaxation looked for no distortion of lower symmetry, except any that an order of spins or orbitals brings. A separate calculation of its harmonic phonons, in the same method, gave an imaginary mode. That may mean that the crystal would distort at 0 K. These values are for the structure as given.", "With a gap as narrow as this crystal's, r²SCAN can put the wrong valley lowest, as it does in Ge.", "Through its 6 O, Pb1 shares faces with 2 Pb, edges with 4 Pb, and corners with 8 Pb (Pb–O–Pb 111 to 149°). Through its 8 O, Pb2 shares faces with 2 Pb, edges with 8 Pb, and corners with 8 Pb.", "Another structure of this formula, one from the Materials Project in space group P2_1/c, lies 50 meV per atom below the crystal. That structure has a formation energy of −1.097 eV per atom and 15.6 Å³ per atom, and is listed with 20 atoms in its primitive cell. On its own mesh of k-points, that structure's gap is 1.4 eV in r²SCAN. The Materials Project or the COD lists a sample in that space group.", "No moments survive from a start with parallel spins.", "The band gap is indirect, from a point near k = (0.48, 0, 0.25) to Γ. The least direct gap lies at Γ. Here k is in the reciprocal axes of the conventional cell.", "At its size, the gap in r²SCAN is typically 20 to 40% too narrow, by our tests, and can be under half the real one."]}, "run_times": {"relaxation_and_ground_state": ["The learned potential PET-MAD, first guess at the structure, which DFT may not use (20 atoms): 18 s on 4 vCPUs (AMD EPYC).", "r²SCAN single point, 3 runs (20 atoms): from 9 s (36 k-points) to 21 s (144 k-points) on 4 vCPUs (AMD EPYC), summing to 48 s.", "r²SCAN relaxation (20 atoms, 72 k-points, 8 steps): 13 s on 16 vCPUs (AMD EPYC).", "r²SCAN single point with band energies (20 atoms, 90 k-points, bands at 108 k-points): 21 s on 16 vCPUs (AMD EPYC).", "r²SCAN single point with band energies, 2 runs (20 atoms, 90 k-points): 16 s (bands at 14 k-points) and 16 s (bands at 10 k-points) on 4 vCPUs (AMD EPYC).", "r²SCAN+SOC single point with band energies (20 atoms, 36 k-points, bands at 13 k-points): 21 s on 16 vCPUs (AMD EPYC).", "Together these used 21 vCPU-minutes."]}}